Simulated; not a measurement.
{"formula": "Tl4ThS4", "space_group": "C2/m", "property": "relaxed structure and formation energy", "method": {"name": "r²SCAN+rVV10", "program": "our DFT code", "known_error": "On layered crystals in our tests, it missed measured formation enthalpies by 0.08 eV per atom and volumes by 1.9% on average. Its competing phases and elements may have used any of our builds. Put on one zero, their energies agreed within 0.13 meV per atom in nine of ten, but about one magnetic run in fifty ended in another state."}, "notes": ["A learned potential took the relaxation's first steps, and DFT finished it. No distortion of lower symmetry was looked for, except any that an order of spins or orbitals brings, so the crystal may be unstable against one.", "The values with spin–orbit coupling rest on a further run, with no atom moved. All the others leave it out. In our tests on ThN and ThTe, the coupling raised the formation energy by 0.01 eV per atom in our DFT code, but by 0.06 and 0.03 in VASP.", "The hull is built from a list of measured and predicted phases of these elements, in the same method. Most of those were relaxed by a learned potential and then loosely by DFT, which in a few left the potential's cell as it was.", "In our tests the cohesive energies of Th to Cm missed by up to 1 eV per atom.", "Without spin–orbit coupling, which lowers free atoms of Tl, Pb, Bi and Po, the cohesive energy is too high.", "A label such as Tl1 counts that element's sites, in the structure's order.", "The formation energy is relative to hcp Tl, fcc Th and orthorhombic S₈.", "Our list of phases has no other structure of this formula, so none was compared.", "Thorium has no stable isotope, so this crystal is radioactive.", "The gap in r²SCAN+rVV10 is typically 20 to 30% too narrow, by our tests.", "With spin–orbit coupling a gap in r²SCAN+rVV10 is usually too narrow, so it needn't be nearer the real one than the gap without."], "values": {"formation_energy_eV_per_atom": -1.082, "energy_above_hull_meV_per_atom": 0, "cohesive_energy_eV_per_atom": 4.2, "band_gap_eV": 1.79, "gap_is_direct": false, "least_direct_gap_eV": 2.13, "density_g_per_cm3": 7.61, "volume_Å3_per_atom": 28.54, "magnetic_order": "none", "formation_energy_with_spin_orbit_eV_per_atom": -1.023, "band_gap_with_spin_orbit_eV": 1.65, "least_direct_gap_with_spin_orbit_eV": 1.9, "dimensions_of_bonding": 2, "is_polar": false, "nearest_neighbours_Å": {"Th–S": 2.76, "Tl–S": 2.91}, "neighbours": {"Tl1": "5 S (1 at 2.92, 2 at 3.07 and 2 at 3.38 Å)", "Tl2": "4 S (2 at 2.91, 1 at 3.18 and 1 at 3.20 Å) [TlS₄, all to one side, with angles of 81, 87, 92 and 162°]", "Th": "6 S (2 at 2.76 and 4 at 2.80 Å) [ThS₆ octahedron, angles 83 to 97°]", "S1": "1 Th at 2.76 Å and 5 Tl (2 at 2.91, 2 at 3.07 and 1 at 3.20 Å)", "S2": "2 Th at 2.80 Å and 4 Tl (1 at 2.92, 1 at 3.18 and 2 at 3.38 Å)"}, "shortest_distances_of_other_pairs_Å": {"Tl–Tl": 3.8}, "lowest_mixture_of_other_formulas": [{"formula": "Tl2S", "space_group": "P3", "share_of_atoms": 0.667, "formation_energy_eV_per_atom": -0.418, "structure_is_from": "the Materials Project"}, {"formula": "ThS2", "space_group": "Pnma", "share_of_atoms": 0.333, "formation_energy_eV_per_atom": -2.329, "structure_is_from": "the Materials Project"}], "energy_above_that_mixture_meV_per_atom": -26}, "structure": {"cell": {"a": 13.733, "b": 4.187, "c": 10.42, "beta": 120.95}, "sites": [["Tl", "4i", 0.1885, 0, 0.7593], ["Tl", "4i", 0.4157, 0, 0.5984], ["Th", "2a", 0, 0, 0], ["S", "4i", 0.1732, 0, 0.2961], ["S", "4i", 0.3916, 0, 0.0572]], "relaxed_in": "r²SCAN+rVV10", "before_relaxation": {"source": "a calculated one from the Alexandria database", "space_group": "C2/m", "cell": {"a": 14.351, "b": 4.236, "c": 10.659, "beta": 120.91}, "sites": [["Tl", "4i", 0.2003, 0, 0.7732], ["Tl", "4i", 0.4121, 0, 0.6046], ["Th", "2a", 0, 0, 0], ["S", "4i", 0.1709, 0, 0.2873], ["S", "4i", 0.4009, 0, 0.0628]]}}, "notes_on_the_results": {"notes": ["Through its 5 S, Tl1 shares edges with 5 Tl and 3 Th, and corners with 7 Tl (Tl–S–Tl 72 to 170°) and 2 Th. Through its 4 S, Tl2 shares edges with 3 Tl and 2 Th, and corners with 9 Tl (Tl–S–Tl 72 to 170°) and 1 Th. Through its 6 S, Th shares edges with 10 Tl and 2 Th, and corners with 6 Tl.", "The strongest bonds, judged by their lengths, form layers, and the shortest contact between those is Tl–S at 3.38 Å.", "No moments survive from a start with parallel spins.", "The band gap is indirect, from Γ to a point near k = (0.8, 0.44, −0.59). The least direct gap lies at a point near k = (0.21, 0, −0.2). Here k is in the reciprocal axes of the conventional cell."]}, "run_times": {"relaxation_and_ground_state": ["The learned potential PET-MAD, first guess at the structure, which DFT may not use (9 atoms): 12 s on 4 vCPUs (AMD EPYC).", "Our DFT code, r²SCAN+rVV10 single point, 2 runs (9 atoms): 7 s (30 k-points) and 11 s (36 k-points, spin-polarised) on 4 vCPUs (Intel Xeon).", "Our DFT code, r²SCAN+rVV10 relaxation, 2 runs (9 atoms): 9 s (144 k-points, 2 steps) and 11 s (36 k-points, 8 steps) on 16 vCPUs (AMD EPYC).", "Our DFT code, r²SCAN+rVV10 single point with band energies (9 atoms, 36 k-points, bands at 86 k-points): 7 s on 16 vCPUs (AMD EPYC).", "Our DFT code, r²SCAN+rVV10 single point with band energies, 4 runs (9 atoms, 36 k-points): from 7 s (bands at 11 k-points) to 13 s (bands at 54 k-points) on 4 vCPUs, summing to 39 s.", "Our DFT code, r²SCAN+rVV10+SOC single point with band energies, 2 runs (9 atoms, 30 k-points): 9 s (bands at 12 k-points) and 12 s (with a search for the band edges over many further k-points) on 16 vCPUs (AMD EPYC).", "Together these used 17 vCPU-minutes."]}}